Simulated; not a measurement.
{"formula": "Na4Sc3PuS8", "space_group": "R-3m", "property": "effective masses", "method": {"name": "r²SCAN without spin–orbit coupling or phonons, as the bare bands' conductivity masses, averaged over each edge's carriers at 300 K", "program": "The DFT code and BoltzTraP2 26.3.1"}, "notes": ["A carrier's mass is the harmonic mean over directions.", "The distance to the next band is the least at one k-point, among the states within 0.1 eV of the edge.", "The masses are averaged over magnetic domains.", "A density-of-states mass is that of one band with both spins which would hold as many carriers.", "The moments are held in their order, which a real crystal may have lost at 300 K. Another order, even of nearly the same energy, can halve or double a heavy mass.", "Values are capped at 50 mₑ. A heavier mass is only rough, and the interpolation's noise can make it far too light.", "The calculated cell is nearly 4 copies of a smaller one. That folds the bands, so the next band can be the same one, brought from another wavevector.", "In reality an actinide's 5f bands are much changed by spin–orbit coupling and by correlation, which are left out, so the figures for any edge that is made of them are only a rough guide.", "The remaining notes are on the crystal's structure and ground state.", "A partly filled 5f shell has several states in r²SCAN, and a calculation can end in one that is up to 0.1 eV per atom above the lowest, with another gap and another ranking of the magnetic orders.", "r²SCAN puts the filled 5f levels of plutonium too high and the empty ones too low, so the real gap may be much wider than r²SCAN's.", "With spin–orbit coupling a gap in r²SCAN is usually too narrow, so it needn't be nearer the real one than the gap without.", "r²SCAN can choose the wrong magnetic order, or give one to a crystal that really has none."], "caution": "Some of these results are doubtful; see the notes after them.", "values": {"electron_mass_mₑ": 4.9, "electron_masses_by_direction_mₑ": {"in the ab plane": 3.6, "along c": 19}, "electron_density_of_states_mass_mₑ": 5.5, "effective_density_of_conduction_states_at_300_K_per_cm3": 3.2e+20, "distance_to_the_next_conduction_band_of_its_spin_eV": 0.0, "distance_to_the_conduction_bottom_of_the_other_spin_eV": 0.09, "hole_mass_mₑ": 17, "hole_masses_by_direction_mₑ": {"in the ab plane": 12, "along c": "over 50"}, "hole_density_of_states_mass_mₑ": 5.7, "effective_density_of_valence_states_at_300_K_per_cm3": 3.4e+20, "distance_to_the_next_valence_band_of_its_spin_eV": 0.0, "distance_to_the_valence_top_of_the_other_spin_eV": 1.44}, "structure": {"cell": {"a": 7.693, "c": 19.715}, "sites": [["Na", "3a", 0, 0, 0], ["Na", "9e", 0.5, 0, 0], ["Sc", "9d", 0.5, 0, 0.5], ["Pu", "3b", 0, 0, 0.5], ["S", "6c", 0, 0, 0.2388], ["S", "18h", 0.1589, 0.8411, 0.0928]], "relaxed_in": "r²SCAN", "starting_structure": "a calculated one from the Alexandria database"}, "ground_state": {"method": "r²SCAN", "program": "dft", "energy_above_hull_meV_per_atom": 17, "magnetic_order": "ferromagnetic", "kind_of_order_is_decided_in_this_method": false}, "notes_on_the_results": {"notes": ["Two bands of one spin meet at the conduction bottom, to within 5 meV.", "Holes: 11.7 mₑ in the ab plane and 190 along c, with a harmonic mean of 17.0. Their density-of-states mass, that of one band with both spins which would hold as many carriers as all their valleys do, is 5.70 mₑ. At the edge's own wavevector, the next band of its spin lies 0.05 eV lower. Among the states within 0.1 eV of the edge, that vertical distance falls to zero. The other spin's edge lies about 1.44 eV lower.", "The gap of these bands, 0.81 eV, is well under HSE06's, 1.87, so their edges may be other states than the real ones, or have other shapes.", "The remaining notes are on the crystal's structure and ground state.", "The ground state's moments on plutonium are the spins alone, without the orbital moments that spin–orbit coupling brings. The real moments on plutonium, and their order, may be quite different, or they may vanish."], "on_the_method": {"known_error": "We have no test on magnets or on bands as narrow as its electrons' and holes', whose masses depend strongly on the functional, and whose real carriers often hop as small polarons."}}, "run_times": {"this_property": ["r²SCAN single point with band energies, 6 runs (16 atoms, 120 k-points, spin-polarised): from 30 s (bands at 72 k-points) to 2.9 min (bands at 258 k-points) on 16 vCPUs, summing to 11 min.", "BoltzTraP2, band interpolation and Boltzmann transport (16 atoms, 12 bands, 633 irreducible k-points): 47 s on 4 vCPUs (AMD EPYC).", "Together these used 3.0 vCPU-hours."]}}